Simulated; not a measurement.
{"formula": "Ba3Nb2O7", "space_group": "Cmmm", "property": "plasma frequency and Fermi velocity", "method": {"name": "r²SCAN+rVV10", "program": "The DFT code and BoltzTraP2 26.3.1", "known_error": "In our tests on 28 metals, its plasma frequencies missed the measured ones by 13% in the median and were mostly too high, most of all in the magnets Fe and FeSn, at 1.7 and 2.6 times the measured."}, "notes": ["BoltzTraP2 interpolated the bands from 495 irreducible k-points. The sums over the Fermi surface are at 300 K, without spin–orbit coupling. The plasma frequency is Drude's, unscreened. All electrons are taken to have one mean free path λ, which isn't calculated. Correlations that make electrons heavier are left out."], "caution": "The crystal's structure or ground state is in some doubt; see the notes after the results.", "values": {"plasma_frequency_eV": 3.29, "rms_fermi_velocity_1e5_m_per_s": 5.17, "resistivity_times_mean_free_path_1e-16_ohm_m2": 24.4, "lowest_plasma_frequency_eV": 0.39, "highest_plasma_frequency_eV": 4.07, "resistivity_times_mean_free_path_along_best_axis_1e-16_ohm_m2": 16.2, "resistivity_times_mean_free_path_along_worst_axis_1e-16_ohm_m2": null}, "structure": {"cell": {"a": 4.102, "b": 21.947, "c": 4.018}, "sites": [["Ba", "2a", 0, 0, 0], ["Ba", "4i", 0, 0.1824, 0], ["Nb", "4j", 0, 0.4057, 0.5], ["O", "2c", 0.5, 0, 0.5], ["O", "4i", 0, 0.4056, 0], ["O", "4j", 0, 0.094, 0.5], ["O", "4j", 0, 0.3128, 0.5]], "relaxed_in": "r²SCAN+rVV10", "starting_structure": "a calculated one from the Alexandria database"}, "ground_state": {"method": "r²SCAN+rVV10", "program": "dft", "energy_above_hull_meV_per_atom": 80, "magnetic_order": "none"}, "notes_on_the_results": {"notes": ["The plasma frequency is 4.07 eV along c, 3.96 along a and 0.39 along b, with a root mean square of 3.29. On their own k-mesh, these sums have 0.23 states per eV and atom at the Fermi level.", "The resistivity times λ is 16.2 × 10⁻¹⁶ Ω m² along c, 16.5 along a and 1300 along b, with a harmonic mean of 24.4. A product of over 999 isn't given as a value, since it is only rough, and the k-mesh's noise can make it far too low.", "The remaining notes are on the crystal's structure and ground state.", "The crystal lies 80 meV per atom above another structure of this formula, one from OQMD in space group I4/mmm."]}, "run_times": {"this_property": ["r²SCAN+rVV10 single point with band energies, 5 runs (12 atoms, 240 k-points): from 6 s (bands at 96 k-points) to 21 s (bands at 320 k-points) on 16 vCPUs (AMD EPYC), summing to 76 s.", "BoltzTraP2, band interpolation and Boltzmann transport, 3 runs (12 atoms, 5 bands): from 3 s (96 irreducible k-points) to 4 s (495 irreducible k-points) on 4 vCPUs (Intel Xeon), summing to 11 s.", "Together these used 21 vCPU-minutes."]}}